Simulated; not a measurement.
{"formula": "Y2ScCu4Ge4", "space_group": "Immm", "property": "electric field gradients and quadrupole couplings", "method": {"name": "r²SCAN", "program": "dft", "known_error": "In our tests on 74 crystals, 83 quadrupole couplings of various elements lay typically 10% from the measured ones, and within 25% four times in five, though small ones can be far off."}, "notes": ["The gradients are for atoms at rest. Vzz is the tensor's principal value of largest size. A coupling is the size of eQVzz/h, for the isotope's tabulated quadrupole moment Q (Stone, IAEA, INDC(NDS)-0833, 2021). A site's number counts its element's sites in the structure's order."], "caution": "Some of these results are doubtful; see the notes after them.", "structure": {"cell": {"a": 4.165, "b": 6.503, "c": 13.751}, "sites": [["Y", "4i", 0, 0, 0.37], ["Sc", "2b", 0, 0.5, 0.5], ["Cu", "8l", 0, 0.1898, 0.1695], ["Ge", "4g", 0, 0.3006, 0], ["Ge", "4j", 0.5, 0, 0.2134]], "relaxed_in": "r²SCAN", "starting_structure": "a calculated one from the Open Quantum Materials Database"}, "values": {"sites": {"Y": {"Vzz_1e21_V_per_m2": 3.07, "asymmetry": 0.16}, "Sc": {"Vzz_1e21_V_per_m2": -1.39, "asymmetry": 0.83, "isotope": "45Sc", "quadrupole_coupling_size_MHz": 7.37, "highest_NQR_line_MHz": 1.46}, "Cu": {"Vzz_1e21_V_per_m2": -2.05, "asymmetry": 0.74, "Vzz_axis": "at 51° to its shortest bond (to Ge)", "isotope": "63Cu", "quadrupole_coupling_size_MHz": 10.9, "highest_NQR_line_MHz": 5.93}, "Ge1": {"Vzz_1e21_V_per_m2": 9.51, "asymmetry": 0.18, "isotope": "73Ge", "quadrupole_coupling_size_MHz": 45.1, "highest_NQR_line_MHz": 7.49}, "Ge2": {"Vzz_1e21_V_per_m2": 6.53, "asymmetry": 0.4, "isotope": "73Ge", "quadrupole_coupling_size_MHz": 30.9, "highest_NQR_line_MHz": 5.09}}}, "ground_state": {"method": "r²SCAN", "program": "dft", "energy_above_hull_meV_per_atom": 17, "magnetic_order": "none"}, "notes_on_the_results": {"notes": ["By Löwdin's projections, Cu's d orbitals hold 9.71 electrons, and dxy + dx²−y² − (dxz + dyz)/2 − dz² is +0.01, with z along the axis of Vzz. These counts move charge from anions to cations, so they compare only between sites with like neighbours, and to about 0.03 electron. A positive imbalance makes Vzz more positive, but uneven p orbitals, which aren't counted, often outweigh it.", "At Y, Sc, Ge1 and Ge2, a coarser mesh of k-points may change the gradient by up to a quarter, or by 0.04 × 10²¹ V/m² where it is small.", "Where the asymmetry is near 1, Vzz's sign and axis say little."]}, "run_times": {"this_property": ["r²SCAN single point with electric field gradients (11 atoms, 1,080 k-points): 21 s on 16 vCPUs (AMD EPYC).", "r²SCAN single point with electric field gradients (11 atoms, 480 k-points): 40 s on 4 vCPUs (AMD EPYC).", "r²SCAN single point (11 atoms, 480 k-points): 54 s on 4 vCPUs (AMD EPYC).", "Together these used 12 vCPU-minutes."]}}